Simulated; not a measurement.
{"formula": "Li2V6O13", "space_group": "C2/m", "property": "magnetic moments under pressure", "method": {"name": "r²SCAN+U (U = 1 eV on V), from cells of slightly less and more volume with the shape and atoms relaxed, at 0 K", "program": "dft", "known_error": "In our tests of r²SCAN on three strongly magnetic metals, the net moment's fall with pressure was within 12% of the measured one in two of them, but three times too small in YFe₂, and in 29 crystals whose d ln m/d ln V was 1 or more, another meta-GGA found no magnetic order in half, and typically differed by a factor of two in the rest."}, "notes": ["The remaining notes are on the crystal's structure and ground state.", "r²SCAN+U can choose the wrong magnetic order, or give one to a crystal that really has none.", "A U can give moments to a compound with one d electron that really has none, as it does the metal SrVO₃, and VO₂, whose ions really pair."], "caution": "The crystal's structure or ground state is in some doubt; see the notes after the results.", "structure": {"cell": {"a": 11.85, "b": 3.642, "c": 10.996, "beta": 100.36}, "sites": [["Li", "4i", 0.4048, 0, 0.857], ["V", "4i", 0.0921, 0, 0.6063], ["V", "4i", 0.1445, 0, 0.9514], ["V", "4i", 0.2047, 0, 0.3609], ["O", "2a", 0, 0, 0], ["O", "4i", 0.0689, 0, 0.4285], ["O", "4i", 0.1115, 0, 0.8005], ["O", "4i", 0.1541, 0, 0.2114], ["O", "4i", 0.261, 0, 0.5963], ["O", "4i", 0.3186, 0, 0.9929], ["O", "4i", 0.3751, 0, 0.3739]], "relaxed_in": "r²SCAN+U (U = 1 eV on V)", "starting_structure": "a measured one from the Crystallography Open Database"}, "values": {"log_moment_slope_with_log_volume": 0.54, "hydrostatic_bulk_modulus_GPa": 111}, "ground_state": {"method": "r²SCAN+U", "program": "dft", "energy_above_hull_meV_per_atom": 53, "magnetic_order": "ferromagnetic", "kind_of_order_is_decided_in_this_method": false}, "notes_on_the_results": {"notes": ["With 2% less and more volume (steps of 0.02 in ln V), and the shape and atoms relaxed, in the same magnetic order, the pressure changes by +2.30 and −2.12 GPa, which is a bulk modulus of 111 GPa. Each 1% of volume changes a by 0.17%, b by 0.16% and c by 0.69%, and the angles too.", "The integral of the spin density's size, which is 0.37 μB per atom, changes by −1.25% when squeezed and by +0.93% when stretched, so d ln m/d ln V is 0.54. The net moment doesn't change.", "The remaining notes are on the crystal's structure and ground state.", "The magnetic order is undecided, since the lowest states are too close to rank with confidence.", "The crystal comes out as a metal with its U, which suits insulators: a U favours moments, and an order of charges or orbitals that would open a gap can be missed."]}, "run_times": {"this_property": ["r²SCAN+U relaxation in a fixed cell, 9 runs (21 atoms, 432 k-points, spin-polarised): from 1.8 min (5 steps) to 2.5 min (6 steps) on 16 vCPUs (AMD EPYC), summing to 20 min."]}}